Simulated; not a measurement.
{"series": "the passivants of one O vacancy (at O187, a vacancy of O) in a stack of Al₂O₃ on Al₀.₂₅Ga₀.₇₅N(0001), by the passivant", "what_changes": "the passivant", "about": "These values are gathered from the members' own records, and the series may have further members that aren't given here. A pair of members is compared in the methods that have both. The methods disagree on it if two put it in opposite orders, each by more than any stated margin, and it's otherwise too close to tell if one is within that margin. Signs are counted likewise. A percentage is null where the mean size is within the margin. Agreement between methods doesn't show that they're right.", "quantities": [{"quantity": "the binding energy against the free atoms or radicals, in eV, with the Fermi level at mid-gap in Al₀.₂₅Ga₀.₇₅N", "methods_and_checks": ["Plane-wave PAW DFT, with waves that fade out about a cutoff of 510 eV and end at 561, the one k-point (¼, ¼, ¼) and 0.01 eV of Gaussian smearing. The meta-GGA r²SCAN and the screened hybrid HSE06 each relaxed all the atoms, at a fixed lattice. The learned potential PET-MAD proposed the forms. Each defect is in its lowest held charge, and a group such as OH is whole unless a note says otherwise. A layer's band edges are calculated apart, in the same functional on a k-mesh, and lined up by the potential at its inner atoms. They are the bulk material's, and lack a thin layer's confinement, though a monolayer's are those of the lone sheet. A crystal's have r²SCAN's shift from spin–orbit coupling, which nothing else has, and a glass's lie in the tails of its bands. Against 10 measured activation energies of H₂'s reaction with dangling bonds and of the H's loss, with zero-point terms, HSE06 was 0.35 eV off on average (16% of their size). That missed our marks, but beat predicting no change between like cases. The others' mean misses were: HISS 0.36 eV (17%), r²SCAN 0.39 eV (18%). At the Si and Ge of a channel, its barriers counted from H₂ in the gas were on average 0.33 eV too low (21%), and its energies to free an H atom 0.48 eV too high (18%). Some of the measured barriers count from H₂ dissolved in the oxide, which could move that first error by 0.1 eV (6%) either way. Those are all in Si, SiGe, SiC or SiO₂, and no other material's, passivant's or step's energy was checked. r²SCAN's anharmonic X–H stretches were on average 2.6% from 12 measured ones, some of them on free surfaces. That failed our check, as it did no better between like cases than predicting no change. Against 10 measured levels of dangling bonds at Si and SiC under SiO₂, HSE06 was 0.58 eV off on average (28% of the gap). That failed our check, as it did no better between like cases than predicting no change. On Si its +1/0 levels were on average 0.31 eV too low (28%), and its 0/−1 levels 0.13 eV too high (12%). On SiC those of a C adatom over a second-layer C, which may not be the measured centre, were 2.01 eV too high (62%). On the hollow site, which was tried afterwards, its +1/0 level was 0.43 eV too low (13%), and its 0/−1 level 0.92 eV too high (28%). Against 46 measured levels of main-group defects in bulk crystals, placed in the middle of such stacks' channels, HSE06 gave a value for 43, and was 0.13 eV off on average (7% of the gap). That missed our marks, but beat predicting no change between like cases. Against 24 measured levels of transition metals placed likewise, HSE06 was 0.18 eV off on average (13% of the gap). That passed our check. Against 9 measured levels in insulators, which are less surely assigned, HSE06 gave a value for 7, and was 0.54 eV off on average (8% of the insulator's calculated gap), mostly too low. That missed our marks, but beat predicting no change between like cases. Against 36 measured valence offsets at insulators, HSE06 was 0.73 eV off on average (36% of their size), mostly too low. That missed our marks, but beat predicting no change between like cases. HSE06's isotropic hyperfine couplings were a median of 22% from 9 measured ones. That missed our marks, but beat predicting no change between like cases. For Al₂O₃ on Al₀.₂₅Ga₀.₇₅N(0001), the HSE06 barrier for holes from Al₀.₂₅Ga₀.₇₅N into amorphous Al₂O₃, at its (0001) face, is 0.77 eV (77%) under the median of 2 laboratories' measurements. For Al₂O₃ on Al₀.₂₅Ga₀.₇₅N(0001), the HSE06 barrier for electrons from Al₀.₂₅Ga₀.₇₅N into amorphous Al₂O₃, at its (0001) face, is 0.64 eV (30%) under one laboratory's measurement. On Al₂O₃ on Al₀.₂₅Ga₀.₇₅N(0001): The disorder of so small a cell leaves a built-in field of about 0.6 V/nm in the film, in HSE06, which shifts its levels with depth. The Al₂O₃ has partly ordered, following the crystal, with its O in five planes, so it is no true glass, though its band edges are taken as the glass's."], "members": [{"member": "2 F", "note": "Bare: In r²SCAN charge +2 lies 3.82 eV lower, by its relaxation alone, once the defect has moved to a site nearby, which isn't counted here. Bare: In HSE06's charge +1, 0, −1 and −2 a neighbouring N has moved into the vacant site and left its own, which makes another defect. So a level between such a charge and another joins two different defects.", "HSE06": 10.32, "HISS": 10.81, "r²SCAN": 10.87}, {"member": "2 H", "note": "At mid-gap HSE06 has the charge 0 when bare, and +2 with the passivant. In HSE06's charge +4 the passivant has left the vacancy's neighbours, and bonds only to N11 and O185. The stack's own N11 lies within 1.2 Å of the vacant site, so that charge's energies and levels aren't those of an open vacancy. In HSE06's charge +3 the passivant has left the vacancy's neighbours, and bonds only to N11 and O185. The stack's own N11 lies within 1.2 Å of the vacant site, so that charge's energies and levels aren't those of an open vacancy. In HSE06's charge +2 the passivant has left the vacancy's neighbours, and bonds only to N11 and O185. The stack's own N11 lies within 1.2 Å of the vacant site, so that charge's energies and levels aren't those of an open vacancy. Bare: In r²SCAN charge +2 lies 3.82 eV lower, by its relaxation alone, once the defect has moved to a site nearby, which isn't counted here. Bare: In HSE06's charge +1, 0, −1 and −2 a neighbouring N has moved into the vacant site and left its own, which makes another defect. So a level between such a charge and another joins two different defects. With the passivant: In r²SCAN charge +4 lies 2.54 eV lower, by its relaxation alone, once the defect has moved to a site nearby, which isn't counted here. With the passivant: In HSE06's charge +4, +3 and +2 a neighbouring N has moved into the vacant site and left its own, which makes another defect. So a level between such a charge and another joins two different defects. With the passivant: In charge +1 the atoms ended in different forms in HSE06 and r²SCAN, so part of their difference is one of structure."}, {"member": "F", "note": "At mid-gap HSE06 has the charge 0 when bare, and +1 with the passivant. Bare: In r²SCAN charge +2 lies 3.82 eV lower, by its relaxation alone, once the defect has moved to a site nearby, which isn't counted here. Bare: In HSE06's charge +1, 0, −1 and −2 a neighbouring N has moved into the vacant site and left its own, which makes another defect. So a level between such a charge and another joins two different defects.", "HSE06": 6.73, "HISS": 7.0, "r²SCAN": 6.75}, {"member": "H", "note": "At mid-gap HSE06 has the charge 0 when bare, and +1 with the passivant. In HSE06's charge +3 the passivant has left the vacancy's neighbours, and bonds only to O237. That charge's energies and levels are those of the open vacancy with the passivant beside it. In HSE06's charge +2 the passivant has left the vacancy's neighbours, and bonds only to O237. That charge's energies and levels are those of the open vacancy with the passivant beside it. In HSE06's charge +1 the passivant has left the vacancy's neighbours, and bonds only to N11. The stack's own N11 lies within 1.2 Å of the vacant site, so that charge's energies and levels aren't those of an open vacancy. In HSE06's charge 0 the passivant has left the vacancy's neighbours, and bonds only to N11. The stack's own N11 lies within 1.2 Å of the vacant site, so that charge's energies and levels aren't those of an open vacancy. Bare: In r²SCAN charge +2 lies 3.82 eV lower, by its relaxation alone, once the defect has moved to a site nearby, which isn't counted here. Bare: In HSE06's charge +1, 0, −1 and −2 a neighbouring N has moved into the vacant site and left its own, which makes another defect. So a level between such a charge and another joins two different defects. With the passivant: In HSE06 these atoms have left their sites in the clean stack, by up to 2.8 Å: in charge +1 and 0, N11; in charge −1, H286. The energies and levels of such a charge include that rearrangement."}, {"member": "N", "note": "In HSE06's charge +5 the passivant has left the vacancy's neighbours, and bonds only to N11. The vacancy has itself moved or spread, so that charge's energies and levels include a rearrangement, which the bare defect's may lack. In HSE06's charge +4, +3 and +2 the passivated vacancy has moved or spread, by the test that the bare one has. Such a charge's energies and levels include that rearrangement. Bare: In r²SCAN charge +2 lies 3.82 eV lower, by its relaxation alone, once the defect has moved to a site nearby, which isn't counted here. Bare: In HSE06's charge +1, 0, −1 and −2 a neighbouring N has moved into the vacant site and left its own, which makes another defect. So a level between such a charge and another joins two different defects. With the passivant: In HSE06 these atoms have left their sites in the clean stack, by up to 1.6 Å: in charge +5, +4, +3 and +2, O216. The energies and levels of such a charge include that rearrangement. With the passivant: In HSE06's charge +5 the stack has rebonded well beyond the defect, and an atom over 5 Å away has moved by over 1 Å. Its energy and levels include that rearrangement. With the passivant: In HSE06's charge +5 and +4 two anions have bonded to each other as N₂: the added N and the nitride's own N11. In +5 that molecule is free (1.10 Å), and in +4 (1.17 Å) N11 keeps one of its three bonds to Ga. So those energies and levels include taking an N out of the nitride, and neither is nitrite.", "HISS": 6.11, "r²SCAN": 6.16}]}, {"quantity": "the energy that passivation takes up, in eV, with atoms exchanged with their elements and the Fermi level at mid-gap in Al₀.₂₅Ga₀.₇₅N", "methods_and_checks": ["Plane-wave PAW DFT, with waves that fade out about a cutoff of 510 eV and end at 561, the one k-point (¼, ¼, ¼) and 0.01 eV of Gaussian smearing. The meta-GGA r²SCAN and the screened hybrid HSE06 each relaxed all the atoms, at a fixed lattice. The learned potential PET-MAD proposed the forms. Each defect is in its lowest held charge, and a group such as OH is whole unless a note says otherwise. A layer's band edges are calculated apart, in the same functional on a k-mesh, and lined up by the potential at its inner atoms. They are the bulk material's, and lack a thin layer's confinement, though a monolayer's are those of the lone sheet. A crystal's have r²SCAN's shift from spin–orbit coupling, which nothing else has, and a glass's lie in the tails of its bands. Against 10 measured activation energies of H₂'s reaction with dangling bonds and of the H's loss, with zero-point terms, HSE06 was 0.35 eV off on average (16% of their size). That missed our marks, but beat predicting no change between like cases. The others' mean misses were: HISS 0.36 eV (17%), r²SCAN 0.39 eV (18%). At the Si and Ge of a channel, its barriers counted from H₂ in the gas were on average 0.33 eV too low (21%), and its energies to free an H atom 0.48 eV too high (18%). Some of the measured barriers count from H₂ dissolved in the oxide, which could move that first error by 0.1 eV (6%) either way. Those are all in Si, SiGe, SiC or SiO₂, and no other material's, passivant's or step's energy was checked. r²SCAN's anharmonic X–H stretches were on average 2.6% from 12 measured ones, some of them on free surfaces. That failed our check, as it did no better between like cases than predicting no change. Against 10 measured levels of dangling bonds at Si and SiC under SiO₂, HSE06 was 0.58 eV off on average (28% of the gap). That failed our check, as it did no better between like cases than predicting no change. On Si its +1/0 levels were on average 0.31 eV too low (28%), and its 0/−1 levels 0.13 eV too high (12%). On SiC those of a C adatom over a second-layer C, which may not be the measured centre, were 2.01 eV too high (62%). On the hollow site, which was tried afterwards, its +1/0 level was 0.43 eV too low (13%), and its 0/−1 level 0.92 eV too high (28%). Against 46 measured levels of main-group defects in bulk crystals, placed in the middle of such stacks' channels, HSE06 gave a value for 43, and was 0.13 eV off on average (7% of the gap). That missed our marks, but beat predicting no change between like cases. Against 24 measured levels of transition metals placed likewise, HSE06 was 0.18 eV off on average (13% of the gap). That passed our check. Against 9 measured levels in insulators, which are less surely assigned, HSE06 gave a value for 7, and was 0.54 eV off on average (8% of the insulator's calculated gap), mostly too low. That missed our marks, but beat predicting no change between like cases. Against 36 measured valence offsets at insulators, HSE06 was 0.73 eV off on average (36% of their size), mostly too low. That missed our marks, but beat predicting no change between like cases. HSE06's isotropic hyperfine couplings were a median of 22% from 9 measured ones. That missed our marks, but beat predicting no change between like cases. For Al₂O₃ on Al₀.₂₅Ga₀.₇₅N(0001), the HSE06 barrier for holes from Al₀.₂₅Ga₀.₇₅N into amorphous Al₂O₃, at its (0001) face, is 0.77 eV (77%) under the median of 2 laboratories' measurements. For Al₂O₃ on Al₀.₂₅Ga₀.₇₅N(0001), the HSE06 barrier for electrons from Al₀.₂₅Ga₀.₇₅N into amorphous Al₂O₃, at its (0001) face, is 0.64 eV (30%) under one laboratory's measurement. On Al₂O₃ on Al₀.₂₅Ga₀.₇₅N(0001): The disorder of so small a cell leaves a built-in field of about 0.6 V/nm in the film, in HSE06, which shifts its levels with depth. The Al₂O₃ has partly ordered, following the crystal, with its O in five planes, so it is no true glass, though its band edges are taken as the glass's."], "members": [{"member": "2 F", "note": "Bare: In r²SCAN charge +2 lies 3.82 eV lower, by its relaxation alone, once the defect has moved to a site nearby, which isn't counted here. Bare: In HSE06's charge +1, 0, −1 and −2 a neighbouring N has moved into the vacant site and left its own, which makes another defect. So a level between such a charge and another joins two different defects.", "HSE06": -8.77, "HISS": -9.51, "r²SCAN": -9.16}, {"member": "2 H", "note": "At mid-gap HSE06 has the charge 0 when bare, and +2 with the passivant. In HSE06's charge +4 the passivant has left the vacancy's neighbours, and bonds only to N11 and O185. The stack's own N11 lies within 1.2 Å of the vacant site, so that charge's energies and levels aren't those of an open vacancy. In HSE06's charge +3 the passivant has left the vacancy's neighbours, and bonds only to N11 and O185. The stack's own N11 lies within 1.2 Å of the vacant site, so that charge's energies and levels aren't those of an open vacancy. In HSE06's charge +2 the passivant has left the vacancy's neighbours, and bonds only to N11 and O185. The stack's own N11 lies within 1.2 Å of the vacant site, so that charge's energies and levels aren't those of an open vacancy. Bare: In r²SCAN charge +2 lies 3.82 eV lower, by its relaxation alone, once the defect has moved to a site nearby, which isn't counted here. Bare: In HSE06's charge +1, 0, −1 and −2 a neighbouring N has moved into the vacant site and left its own, which makes another defect. So a level between such a charge and another joins two different defects. With the passivant: In r²SCAN charge +4 lies 2.54 eV lower, by its relaxation alone, once the defect has moved to a site nearby, which isn't counted here. With the passivant: In HSE06's charge +4, +3 and +2 a neighbouring N has moved into the vacant site and left its own, which makes another defect. So a level between such a charge and another joins two different defects. With the passivant: In charge +1 the atoms ended in different forms in HSE06 and r²SCAN, so part of their difference is one of structure."}, {"member": "F", "note": "At mid-gap HSE06 has the charge 0 when bare, and +1 with the passivant. Bare: In r²SCAN charge +2 lies 3.82 eV lower, by its relaxation alone, once the defect has moved to a site nearby, which isn't counted here. Bare: In HSE06's charge +1, 0, −1 and −2 a neighbouring N has moved into the vacant site and left its own, which makes another defect. So a level between such a charge and another joins two different defects.", "HSE06": -5.96, "HISS": -6.35, "r²SCAN": -5.9}, {"member": "H", "note": "At mid-gap HSE06 has the charge 0 when bare, and +1 with the passivant. In HSE06's charge +3 the passivant has left the vacancy's neighbours, and bonds only to O237. That charge's energies and levels are those of the open vacancy with the passivant beside it. In HSE06's charge +2 the passivant has left the vacancy's neighbours, and bonds only to O237. That charge's energies and levels are those of the open vacancy with the passivant beside it. In HSE06's charge +1 the passivant has left the vacancy's neighbours, and bonds only to N11. The stack's own N11 lies within 1.2 Å of the vacant site, so that charge's energies and levels aren't those of an open vacancy. In HSE06's charge 0 the passivant has left the vacancy's neighbours, and bonds only to N11. The stack's own N11 lies within 1.2 Å of the vacant site, so that charge's energies and levels aren't those of an open vacancy. Bare: In r²SCAN charge +2 lies 3.82 eV lower, by its relaxation alone, once the defect has moved to a site nearby, which isn't counted here. Bare: In HSE06's charge +1, 0, −1 and −2 a neighbouring N has moved into the vacant site and left its own, which makes another defect. So a level between such a charge and another joins two different defects. With the passivant: In HSE06 these atoms have left their sites in the clean stack, by up to 2.8 Å: in charge +1 and 0, N11; in charge −1, H286. The energies and levels of such a charge include that rearrangement."}, {"member": "N", "note": "In HSE06's charge +5 the passivant has left the vacancy's neighbours, and bonds only to N11. The vacancy has itself moved or spread, so that charge's energies and levels include a rearrangement, which the bare defect's may lack. In HSE06's charge +4, +3 and +2 the passivated vacancy has moved or spread, by the test that the bare one has. Such a charge's energies and levels include that rearrangement. Bare: In r²SCAN charge +2 lies 3.82 eV lower, by its relaxation alone, once the defect has moved to a site nearby, which isn't counted here. Bare: In HSE06's charge +1, 0, −1 and −2 a neighbouring N has moved into the vacant site and left its own, which makes another defect. So a level between such a charge and another joins two different defects. With the passivant: In HSE06 these atoms have left their sites in the clean stack, by up to 1.6 Å: in charge +5, +4, +3 and +2, O216. The energies and levels of such a charge include that rearrangement. With the passivant: In HSE06's charge +5 the stack has rebonded well beyond the defect, and an atom over 5 Å away has moved by over 1 Å. Its energy and levels include that rearrangement. With the passivant: In HSE06's charge +5 and +4 two anions have bonded to each other as N₂: the added N and the nitride's own N11. In +5 that molecule is free (1.10 Å), and in +4 (1.17 Å) N11 keeps one of its three bonds to Ga. So those energies and levels include taking an N out of the nitride, and neither is nitrite.", "HSE06": -1.09, "HISS": -1.43, "r²SCAN": -1.37}]}, {"quantity": "the level +4/+3 with the passivant, in eV over the valence edge of Al₀.₂₅Ga₀.₇₅N", "methods_and_checks": ["Plane-wave PAW DFT, with waves that fade out about a cutoff of 510 eV and end at 561, the one k-point (¼, ¼, ¼) and 0.01 eV of Gaussian smearing. The meta-GGA r²SCAN and the screened hybrid HSE06 each relaxed all the atoms, at a fixed lattice. The learned potential PET-MAD proposed the forms. Each defect is in its lowest held charge, and a group such as OH is whole unless a note says otherwise. A layer's band edges are calculated apart, in the same functional on a k-mesh, and lined up by the potential at its inner atoms. They are the bulk material's, and lack a thin layer's confinement, though a monolayer's are those of the lone sheet. A crystal's have r²SCAN's shift from spin–orbit coupling, which nothing else has, and a glass's lie in the tails of its bands. Against 10 measured activation energies of H₂'s reaction with dangling bonds and of the H's loss, with zero-point terms, HSE06 was 0.35 eV off on average (16% of their size). That missed our marks, but beat predicting no change between like cases. The others' mean misses were: HISS 0.36 eV (17%), r²SCAN 0.39 eV (18%). At the Si and Ge of a channel, its barriers counted from H₂ in the gas were on average 0.33 eV too low (21%), and its energies to free an H atom 0.48 eV too high (18%). Some of the measured barriers count from H₂ dissolved in the oxide, which could move that first error by 0.1 eV (6%) either way. Those are all in Si, SiGe, SiC or SiO₂, and no other material's, passivant's or step's energy was checked. r²SCAN's anharmonic X–H stretches were on average 2.6% from 12 measured ones, some of them on free surfaces. That failed our check, as it did no better between like cases than predicting no change. Against 10 measured levels of dangling bonds at Si and SiC under SiO₂, HSE06 was 0.58 eV off on average (28% of the gap). That failed our check, as it did no better between like cases than predicting no change. On Si its +1/0 levels were on average 0.31 eV too low (28%), and its 0/−1 levels 0.13 eV too high (12%). On SiC those of a C adatom over a second-layer C, which may not be the measured centre, were 2.01 eV too high (62%). On the hollow site, which was tried afterwards, its +1/0 level was 0.43 eV too low (13%), and its 0/−1 level 0.92 eV too high (28%). Against 46 measured levels of main-group defects in bulk crystals, placed in the middle of such stacks' channels, HSE06 gave a value for 43, and was 0.13 eV off on average (7% of the gap). That missed our marks, but beat predicting no change between like cases. Against 24 measured levels of transition metals placed likewise, HSE06 was 0.18 eV off on average (13% of the gap). That passed our check. Against 9 measured levels in insulators, which are less surely assigned, HSE06 gave a value for 7, and was 0.54 eV off on average (8% of the insulator's calculated gap), mostly too low. That missed our marks, but beat predicting no change between like cases. Against 36 measured valence offsets at insulators, HSE06 was 0.73 eV off on average (36% of their size), mostly too low. That missed our marks, but beat predicting no change between like cases. HSE06's isotropic hyperfine couplings were a median of 22% from 9 measured ones. That missed our marks, but beat predicting no change between like cases. For Al₂O₃ on Al₀.₂₅Ga₀.₇₅N(0001), the HSE06 barrier for holes from Al₀.₂₅Ga₀.₇₅N into amorphous Al₂O₃, at its (0001) face, is 0.77 eV (77%) under the median of 2 laboratories' measurements. For Al₂O₃ on Al₀.₂₅Ga₀.₇₅N(0001), the HSE06 barrier for electrons from Al₀.₂₅Ga₀.₇₅N into amorphous Al₂O₃, at its (0001) face, is 0.64 eV (30%) under one laboratory's measurement. On Al₂O₃ on Al₀.₂₅Ga₀.₇₅N(0001): The disorder of so small a cell leaves a built-in field of about 0.6 V/nm in the film, in HSE06, which shifts its levels with depth. The Al₂O₃ has partly ordered, following the crystal, with its O in five planes, so it is no true glass, though its band edges are taken as the glass's."], "members": [{"member": "2 H", "note": "In HSE06 these two charges are never the lowest together. In HSE06's charge +4 the passivant has left the vacancy's neighbours, and bonds only to N11 and O185. The stack's own N11 lies within 1.2 Å of the vacant site, so that charge's energies and levels aren't those of an open vacancy. In HSE06's charge +3 the passivant has left the vacancy's neighbours, and bonds only to N11 and O185. The stack's own N11 lies within 1.2 Å of the vacant site, so that charge's energies and levels aren't those of an open vacancy. In HSE06's charge +2 the passivant has left the vacancy's neighbours, and bonds only to N11 and O185. The stack's own N11 lies within 1.2 Å of the vacant site, so that charge's energies and levels aren't those of an open vacancy. Bare: In r²SCAN charge +2 lies 3.82 eV lower, by its relaxation alone, once the defect has moved to a site nearby, which isn't counted here. Bare: In HSE06's charge +1, 0, −1 and −2 a neighbouring N has moved into the vacant site and left its own, which makes another defect. So a level between such a charge and another joins two different defects. With the passivant: In r²SCAN charge +4 lies 2.54 eV lower, by its relaxation alone, once the defect has moved to a site nearby, which isn't counted here. With the passivant: In HSE06's charge +4, +3 and +2 a neighbouring N has moved into the vacant site and left its own, which makes another defect. So a level between such a charge and another joins two different defects. With the passivant: In charge +1 the atoms ended in different forms in HSE06 and r²SCAN, so part of their difference is one of structure."}, {"member": "N", "note": "In HSE06's charge +5 the passivant has left the vacancy's neighbours, and bonds only to N11. The vacancy has itself moved or spread, so that charge's energies and levels include a rearrangement, which the bare defect's may lack. In HSE06's charge +4, +3 and +2 the passivated vacancy has moved or spread, by the test that the bare one has. Such a charge's energies and levels include that rearrangement. Bare: In r²SCAN charge +2 lies 3.82 eV lower, by its relaxation alone, once the defect has moved to a site nearby, which isn't counted here. Bare: In HSE06's charge +1, 0, −1 and −2 a neighbouring N has moved into the vacant site and left its own, which makes another defect. So a level between such a charge and another joins two different defects. With the passivant: In HSE06 these atoms have left their sites in the clean stack, by up to 1.6 Å: in charge +5, +4, +3 and +2, O216. The energies and levels of such a charge include that rearrangement. With the passivant: In HSE06's charge +5 the stack has rebonded well beyond the defect, and an atom over 5 Å away has moved by over 1 Å. Its energy and levels include that rearrangement. With the passivant: In HSE06's charge +5 and +4 two anions have bonded to each other as N₂: the added N and the nitride's own N11. In +5 that molecule is free (1.10 Å), and in +4 (1.17 Å) N11 keeps one of its three bonds to Ga. So those energies and levels include taking an N out of the nitride, and neither is nitrite.", "HSE06": 0.05, "HISS": 0.4, "TASK": -0.4, "r²SCAN": -0.5}]}, {"quantity": "the level +3/+2 with the passivant, in eV over the valence edge of Al₀.₂₅Ga₀.₇₅N", "methods_and_checks": ["Plane-wave PAW DFT, with waves that fade out about a cutoff of 510 eV and end at 561, the one k-point (¼, ¼, ¼) and 0.01 eV of Gaussian smearing. The meta-GGA r²SCAN and the screened hybrid HSE06 each relaxed all the atoms, at a fixed lattice. The learned potential PET-MAD proposed the forms. Each defect is in its lowest held charge, and a group such as OH is whole unless a note says otherwise. A layer's band edges are calculated apart, in the same functional on a k-mesh, and lined up by the potential at its inner atoms. They are the bulk material's, and lack a thin layer's confinement, though a monolayer's are those of the lone sheet. A crystal's have r²SCAN's shift from spin–orbit coupling, which nothing else has, and a glass's lie in the tails of its bands. Against 10 measured activation energies of H₂'s reaction with dangling bonds and of the H's loss, with zero-point terms, HSE06 was 0.35 eV off on average (16% of their size). That missed our marks, but beat predicting no change between like cases. The others' mean misses were: HISS 0.36 eV (17%), r²SCAN 0.39 eV (18%). At the Si and Ge of a channel, its barriers counted from H₂ in the gas were on average 0.33 eV too low (21%), and its energies to free an H atom 0.48 eV too high (18%). Some of the measured barriers count from H₂ dissolved in the oxide, which could move that first error by 0.1 eV (6%) either way. Those are all in Si, SiGe, SiC or SiO₂, and no other material's, passivant's or step's energy was checked. r²SCAN's anharmonic X–H stretches were on average 2.6% from 12 measured ones, some of them on free surfaces. That failed our check, as it did no better between like cases than predicting no change. Against 10 measured levels of dangling bonds at Si and SiC under SiO₂, HSE06 was 0.58 eV off on average (28% of the gap). That failed our check, as it did no better between like cases than predicting no change. On Si its +1/0 levels were on average 0.31 eV too low (28%), and its 0/−1 levels 0.13 eV too high (12%). On SiC those of a C adatom over a second-layer C, which may not be the measured centre, were 2.01 eV too high (62%). On the hollow site, which was tried afterwards, its +1/0 level was 0.43 eV too low (13%), and its 0/−1 level 0.92 eV too high (28%). Against 46 measured levels of main-group defects in bulk crystals, placed in the middle of such stacks' channels, HSE06 gave a value for 43, and was 0.13 eV off on average (7% of the gap). That missed our marks, but beat predicting no change between like cases. Against 24 measured levels of transition metals placed likewise, HSE06 was 0.18 eV off on average (13% of the gap). That passed our check. Against 9 measured levels in insulators, which are less surely assigned, HSE06 gave a value for 7, and was 0.54 eV off on average (8% of the insulator's calculated gap), mostly too low. That missed our marks, but beat predicting no change between like cases. Against 36 measured valence offsets at insulators, HSE06 was 0.73 eV off on average (36% of their size), mostly too low. That missed our marks, but beat predicting no change between like cases. HSE06's isotropic hyperfine couplings were a median of 22% from 9 measured ones. That missed our marks, but beat predicting no change between like cases. For Al₂O₃ on Al₀.₂₅Ga₀.₇₅N(0001), the HSE06 barrier for holes from Al₀.₂₅Ga₀.₇₅N into amorphous Al₂O₃, at its (0001) face, is 0.77 eV (77%) under the median of 2 laboratories' measurements. For Al₂O₃ on Al₀.₂₅Ga₀.₇₅N(0001), the HSE06 barrier for electrons from Al₀.₂₅Ga₀.₇₅N into amorphous Al₂O₃, at its (0001) face, is 0.64 eV (30%) under one laboratory's measurement. On Al₂O₃ on Al₀.₂₅Ga₀.₇₅N(0001): The disorder of so small a cell leaves a built-in field of about 0.6 V/nm in the film, in HSE06, which shifts its levels with depth. The Al₂O₃ has partly ordered, following the crystal, with its O in five planes, so it is no true glass, though its band edges are taken as the glass's."], "members": [{"member": "2 H", "note": "In HSE06 these two charges are never the lowest together. In HSE06's charge +4 the passivant has left the vacancy's neighbours, and bonds only to N11 and O185. The stack's own N11 lies within 1.2 Å of the vacant site, so that charge's energies and levels aren't those of an open vacancy. In HSE06's charge +3 the passivant has left the vacancy's neighbours, and bonds only to N11 and O185. The stack's own N11 lies within 1.2 Å of the vacant site, so that charge's energies and levels aren't those of an open vacancy. In HSE06's charge +2 the passivant has left the vacancy's neighbours, and bonds only to N11 and O185. The stack's own N11 lies within 1.2 Å of the vacant site, so that charge's energies and levels aren't those of an open vacancy. Bare: In r²SCAN charge +2 lies 3.82 eV lower, by its relaxation alone, once the defect has moved to a site nearby, which isn't counted here. Bare: In HSE06's charge +1, 0, −1 and −2 a neighbouring N has moved into the vacant site and left its own, which makes another defect. So a level between such a charge and another joins two different defects. With the passivant: In r²SCAN charge +4 lies 2.54 eV lower, by its relaxation alone, once the defect has moved to a site nearby, which isn't counted here. With the passivant: In HSE06's charge +4, +3 and +2 a neighbouring N has moved into the vacant site and left its own, which makes another defect. So a level between such a charge and another joins two different defects. With the passivant: In charge +1 the atoms ended in different forms in HSE06 and r²SCAN, so part of their difference is one of structure."}, {"member": "H", "note": "In HSE06 these two charges are never the lowest together. In HSE06's charge +3 the passivant has left the vacancy's neighbours, and bonds only to O237. That charge's energies and levels are those of the open vacancy with the passivant beside it. In HSE06's charge +2 the passivant has left the vacancy's neighbours, and bonds only to O237. That charge's energies and levels are those of the open vacancy with the passivant beside it. In HSE06's charge +1 the passivant has left the vacancy's neighbours, and bonds only to N11. The stack's own N11 lies within 1.2 Å of the vacant site, so that charge's energies and levels aren't those of an open vacancy. In HSE06's charge 0 the passivant has left the vacancy's neighbours, and bonds only to N11. The stack's own N11 lies within 1.2 Å of the vacant site, so that charge's energies and levels aren't those of an open vacancy. Bare: In r²SCAN charge +2 lies 3.82 eV lower, by its relaxation alone, once the defect has moved to a site nearby, which isn't counted here. Bare: In HSE06's charge +1, 0, −1 and −2 a neighbouring N has moved into the vacant site and left its own, which makes another defect. So a level between such a charge and another joins two different defects. With the passivant: In HSE06 these atoms have left their sites in the clean stack, by up to 2.8 Å: in charge +1 and 0, N11; in charge −1, H286. The energies and levels of such a charge include that rearrangement.", "HSE06": 1.14, "TASK": 0.62}, {"member": "N", "note": "In HSE06's charge +5 the passivant has left the vacancy's neighbours, and bonds only to N11. The vacancy has itself moved or spread, so that charge's energies and levels include a rearrangement, which the bare defect's may lack. In HSE06's charge +4, +3 and +2 the passivated vacancy has moved or spread, by the test that the bare one has. Such a charge's energies and levels include that rearrangement. Bare: In r²SCAN charge +2 lies 3.82 eV lower, by its relaxation alone, once the defect has moved to a site nearby, which isn't counted here. Bare: In HSE06's charge +1, 0, −1 and −2 a neighbouring N has moved into the vacant site and left its own, which makes another defect. So a level between such a charge and another joins two different defects. With the passivant: In HSE06 these atoms have left their sites in the clean stack, by up to 1.6 Å: in charge +5, +4, +3 and +2, O216. The energies and levels of such a charge include that rearrangement. With the passivant: In HSE06's charge +5 the stack has rebonded well beyond the defect, and an atom over 5 Å away has moved by over 1 Å. Its energy and levels include that rearrangement. With the passivant: In HSE06's charge +5 and +4 two anions have bonded to each other as N₂: the added N and the nitride's own N11. In +5 that molecule is free (1.10 Å), and in +4 (1.17 Å) N11 keeps one of its three bonds to Ga. So those energies and levels include taking an N out of the nitride, and neither is nitrite.", "HSE06": 0.46, "HISS": 0.73, "TASK": -0.12, "r²SCAN": -0.12}]}, {"quantity": "the level +2/+1 with the passivant, in eV over the valence edge of Al₀.₂₅Ga₀.₇₅N", "methods_and_checks": ["Plane-wave PAW DFT, with waves that fade out about a cutoff of 510 eV and end at 561, the one k-point (¼, ¼, ¼) and 0.01 eV of Gaussian smearing. The meta-GGA r²SCAN and the screened hybrid HSE06 each relaxed all the atoms, at a fixed lattice. The learned potential PET-MAD proposed the forms. Each defect is in its lowest held charge, and a group such as OH is whole unless a note says otherwise. A layer's band edges are calculated apart, in the same functional on a k-mesh, and lined up by the potential at its inner atoms. They are the bulk material's, and lack a thin layer's confinement, though a monolayer's are those of the lone sheet. A crystal's have r²SCAN's shift from spin–orbit coupling, which nothing else has, and a glass's lie in the tails of its bands. Against 10 measured activation energies of H₂'s reaction with dangling bonds and of the H's loss, with zero-point terms, HSE06 was 0.35 eV off on average (16% of their size). That missed our marks, but beat predicting no change between like cases. The others' mean misses were: HISS 0.36 eV (17%), r²SCAN 0.39 eV (18%). At the Si and Ge of a channel, its barriers counted from H₂ in the gas were on average 0.33 eV too low (21%), and its energies to free an H atom 0.48 eV too high (18%). Some of the measured barriers count from H₂ dissolved in the oxide, which could move that first error by 0.1 eV (6%) either way. Those are all in Si, SiGe, SiC or SiO₂, and no other material's, passivant's or step's energy was checked. r²SCAN's anharmonic X–H stretches were on average 2.6% from 12 measured ones, some of them on free surfaces. That failed our check, as it did no better between like cases than predicting no change. Against 10 measured levels of dangling bonds at Si and SiC under SiO₂, HSE06 was 0.58 eV off on average (28% of the gap). That failed our check, as it did no better between like cases than predicting no change. On Si its +1/0 levels were on average 0.31 eV too low (28%), and its 0/−1 levels 0.13 eV too high (12%). On SiC those of a C adatom over a second-layer C, which may not be the measured centre, were 2.01 eV too high (62%). On the hollow site, which was tried afterwards, its +1/0 level was 0.43 eV too low (13%), and its 0/−1 level 0.92 eV too high (28%). Against 46 measured levels of main-group defects in bulk crystals, placed in the middle of such stacks' channels, HSE06 gave a value for 43, and was 0.13 eV off on average (7% of the gap). That missed our marks, but beat predicting no change between like cases. Against 24 measured levels of transition metals placed likewise, HSE06 was 0.18 eV off on average (13% of the gap). That passed our check. Against 9 measured levels in insulators, which are less surely assigned, HSE06 gave a value for 7, and was 0.54 eV off on average (8% of the insulator's calculated gap), mostly too low. That missed our marks, but beat predicting no change between like cases. Against 36 measured valence offsets at insulators, HSE06 was 0.73 eV off on average (36% of their size), mostly too low. That missed our marks, but beat predicting no change between like cases. HSE06's isotropic hyperfine couplings were a median of 22% from 9 measured ones. That missed our marks, but beat predicting no change between like cases. For Al₂O₃ on Al₀.₂₅Ga₀.₇₅N(0001), the HSE06 barrier for holes from Al₀.₂₅Ga₀.₇₅N into amorphous Al₂O₃, at its (0001) face, is 0.77 eV (77%) under the median of 2 laboratories' measurements. For Al₂O₃ on Al₀.₂₅Ga₀.₇₅N(0001), the HSE06 barrier for electrons from Al₀.₂₅Ga₀.₇₅N into amorphous Al₂O₃, at its (0001) face, is 0.64 eV (30%) under one laboratory's measurement. On Al₂O₃ on Al₀.₂₅Ga₀.₇₅N(0001): The disorder of so small a cell leaves a built-in field of about 0.6 V/nm in the film, in HSE06, which shifts its levels with depth. The Al₂O₃ has partly ordered, following the crystal, with its O in five planes, so it is no true glass, though its band edges are taken as the glass's."], "members": [{"member": "2 H", "note": "In HSE06 these two charges are never the lowest together. In HSE06's charge +4 the passivant has left the vacancy's neighbours, and bonds only to N11 and O185. The stack's own N11 lies within 1.2 Å of the vacant site, so that charge's energies and levels aren't those of an open vacancy. In HSE06's charge +3 the passivant has left the vacancy's neighbours, and bonds only to N11 and O185. The stack's own N11 lies within 1.2 Å of the vacant site, so that charge's energies and levels aren't those of an open vacancy. In HSE06's charge +2 the passivant has left the vacancy's neighbours, and bonds only to N11 and O185. The stack's own N11 lies within 1.2 Å of the vacant site, so that charge's energies and levels aren't those of an open vacancy. Bare: In r²SCAN charge +2 lies 3.82 eV lower, by its relaxation alone, once the defect has moved to a site nearby, which isn't counted here. Bare: In HSE06's charge +1, 0, −1 and −2 a neighbouring N has moved into the vacant site and left its own, which makes another defect. So a level between such a charge and another joins two different defects. With the passivant: In r²SCAN charge +4 lies 2.54 eV lower, by its relaxation alone, once the defect has moved to a site nearby, which isn't counted here. With the passivant: In HSE06's charge +4, +3 and +2 a neighbouring N has moved into the vacant site and left its own, which makes another defect. So a level between such a charge and another joins two different defects. With the passivant: In charge +1 the atoms ended in different forms in HSE06 and r²SCAN, so part of their difference is one of structure."}, {"member": "H", "note": "In HSE06 these two charges are never the lowest together. In HSE06's charge +3 the passivant has left the vacancy's neighbours, and bonds only to O237. That charge's energies and levels are those of the open vacancy with the passivant beside it. In HSE06's charge +2 the passivant has left the vacancy's neighbours, and bonds only to O237. That charge's energies and levels are those of the open vacancy with the passivant beside it. In HSE06's charge +1 the passivant has left the vacancy's neighbours, and bonds only to N11. The stack's own N11 lies within 1.2 Å of the vacant site, so that charge's energies and levels aren't those of an open vacancy. In HSE06's charge 0 the passivant has left the vacancy's neighbours, and bonds only to N11. The stack's own N11 lies within 1.2 Å of the vacant site, so that charge's energies and levels aren't those of an open vacancy. Bare: In r²SCAN charge +2 lies 3.82 eV lower, by its relaxation alone, once the defect has moved to a site nearby, which isn't counted here. Bare: In HSE06's charge +1, 0, −1 and −2 a neighbouring N has moved into the vacant site and left its own, which makes another defect. So a level between such a charge and another joins two different defects. With the passivant: In HSE06 these atoms have left their sites in the clean stack, by up to 2.8 Å: in charge +1 and 0, N11; in charge −1, H286. The energies and levels of such a charge include that rearrangement.", "TASK": -0.08}, {"member": "N", "note": "In HSE06 these two charges are never the lowest together. In HSE06's charge +5 the passivant has left the vacancy's neighbours, and bonds only to N11. The vacancy has itself moved or spread, so that charge's energies and levels include a rearrangement, which the bare defect's may lack. In HSE06's charge +4, +3 and +2 the passivated vacancy has moved or spread, by the test that the bare one has. Such a charge's energies and levels include that rearrangement. Bare: In r²SCAN charge +2 lies 3.82 eV lower, by its relaxation alone, once the defect has moved to a site nearby, which isn't counted here. Bare: In HSE06's charge +1, 0, −1 and −2 a neighbouring N has moved into the vacant site and left its own, which makes another defect. So a level between such a charge and another joins two different defects. With the passivant: In HSE06 these atoms have left their sites in the clean stack, by up to 1.6 Å: in charge +5, +4, +3 and +2, O216. The energies and levels of such a charge include that rearrangement. With the passivant: In HSE06's charge +5 the stack has rebonded well beyond the defect, and an atom over 5 Å away has moved by over 1 Å. Its energy and levels include that rearrangement. With the passivant: In HSE06's charge +5 and +4 two anions have bonded to each other as N₂: the added N and the nitride's own N11. In +5 that molecule is free (1.10 Å), and in +4 (1.17 Å) N11 keeps one of its three bonds to Ga. So those energies and levels include taking an N out of the nitride, and neither is nitrite.", "HSE06": 1.15, "HISS": 1.64, "TASK": -0.04}]}, {"quantity": "the level +2/0 with the passivant, in eV over the valence edge of Al₀.₂₅Ga₀.₇₅N", "methods_and_checks": ["Plane-wave PAW DFT, with waves that fade out about a cutoff of 510 eV and end at 561, the one k-point (¼, ¼, ¼) and 0.01 eV of Gaussian smearing. The meta-GGA r²SCAN and the screened hybrid HSE06 each relaxed all the atoms, at a fixed lattice. The learned potential PET-MAD proposed the forms. Each defect is in its lowest held charge, and a group such as OH is whole unless a note says otherwise. A layer's band edges are calculated apart, in the same functional on a k-mesh, and lined up by the potential at its inner atoms. They are the bulk material's, and lack a thin layer's confinement, though a monolayer's are those of the lone sheet. A crystal's have r²SCAN's shift from spin–orbit coupling, which nothing else has, and a glass's lie in the tails of its bands. Against 10 measured activation energies of H₂'s reaction with dangling bonds and of the H's loss, with zero-point terms, HSE06 was 0.35 eV off on average (16% of their size). That missed our marks, but beat predicting no change between like cases. The others' mean misses were: HISS 0.36 eV (17%), r²SCAN 0.39 eV (18%). At the Si and Ge of a channel, its barriers counted from H₂ in the gas were on average 0.33 eV too low (21%), and its energies to free an H atom 0.48 eV too high (18%). Some of the measured barriers count from H₂ dissolved in the oxide, which could move that first error by 0.1 eV (6%) either way. Those are all in Si, SiGe, SiC or SiO₂, and no other material's, passivant's or step's energy was checked. r²SCAN's anharmonic X–H stretches were on average 2.6% from 12 measured ones, some of them on free surfaces. That failed our check, as it did no better between like cases than predicting no change. Against 10 measured levels of dangling bonds at Si and SiC under SiO₂, HSE06 was 0.58 eV off on average (28% of the gap). That failed our check, as it did no better between like cases than predicting no change. On Si its +1/0 levels were on average 0.31 eV too low (28%), and its 0/−1 levels 0.13 eV too high (12%). On SiC those of a C adatom over a second-layer C, which may not be the measured centre, were 2.01 eV too high (62%). On the hollow site, which was tried afterwards, its +1/0 level was 0.43 eV too low (13%), and its 0/−1 level 0.92 eV too high (28%). Against 46 measured levels of main-group defects in bulk crystals, placed in the middle of such stacks' channels, HSE06 gave a value for 43, and was 0.13 eV off on average (7% of the gap). That missed our marks, but beat predicting no change between like cases. Against 24 measured levels of transition metals placed likewise, HSE06 was 0.18 eV off on average (13% of the gap). That passed our check. Against 9 measured levels in insulators, which are less surely assigned, HSE06 gave a value for 7, and was 0.54 eV off on average (8% of the insulator's calculated gap), mostly too low. That missed our marks, but beat predicting no change between like cases. Against 36 measured valence offsets at insulators, HSE06 was 0.73 eV off on average (36% of their size), mostly too low. That missed our marks, but beat predicting no change between like cases. HSE06's isotropic hyperfine couplings were a median of 22% from 9 measured ones. That missed our marks, but beat predicting no change between like cases. For Al₂O₃ on Al₀.₂₅Ga₀.₇₅N(0001), the HSE06 barrier for holes from Al₀.₂₅Ga₀.₇₅N into amorphous Al₂O₃, at its (0001) face, is 0.77 eV (77%) under the median of 2 laboratories' measurements. For Al₂O₃ on Al₀.₂₅Ga₀.₇₅N(0001), the HSE06 barrier for electrons from Al₀.₂₅Ga₀.₇₅N into amorphous Al₂O₃, at its (0001) face, is 0.64 eV (30%) under one laboratory's measurement. On Al₂O₃ on Al₀.₂₅Ga₀.₇₅N(0001): The disorder of so small a cell leaves a built-in field of about 0.6 V/nm in the film, in HSE06, which shifts its levels with depth. The Al₂O₃ has partly ordered, following the crystal, with its O in five planes, so it is no true glass, though its band edges are taken as the glass's."], "members": [{"member": "2 H", "note": "In HSE06's charge +4 the passivant has left the vacancy's neighbours, and bonds only to N11 and O185. The stack's own N11 lies within 1.2 Å of the vacant site, so that charge's energies and levels aren't those of an open vacancy. In HSE06's charge +3 the passivant has left the vacancy's neighbours, and bonds only to N11 and O185. The stack's own N11 lies within 1.2 Å of the vacant site, so that charge's energies and levels aren't those of an open vacancy. In HSE06's charge +2 the passivant has left the vacancy's neighbours, and bonds only to N11 and O185. The stack's own N11 lies within 1.2 Å of the vacant site, so that charge's energies and levels aren't those of an open vacancy. Bare: In r²SCAN charge +2 lies 3.82 eV lower, by its relaxation alone, once the defect has moved to a site nearby, which isn't counted here. Bare: In HSE06's charge +1, 0, −1 and −2 a neighbouring N has moved into the vacant site and left its own, which makes another defect. So a level between such a charge and another joins two different defects. With the passivant: In r²SCAN charge +4 lies 2.54 eV lower, by its relaxation alone, once the defect has moved to a site nearby, which isn't counted here. With the passivant: In HSE06's charge +4, +3 and +2 a neighbouring N has moved into the vacant site and left its own, which makes another defect. So a level between such a charge and another joins two different defects. With the passivant: In charge +1 the atoms ended in different forms in HSE06 and r²SCAN, so part of their difference is one of structure."}, {"member": "N", "note": "In HSE06's charge +5 the passivant has left the vacancy's neighbours, and bonds only to N11. The vacancy has itself moved or spread, so that charge's energies and levels include a rearrangement, which the bare defect's may lack. In HSE06's charge +4, +3 and +2 the passivated vacancy has moved or spread, by the test that the bare one has. Such a charge's energies and levels include that rearrangement. Bare: In r²SCAN charge +2 lies 3.82 eV lower, by its relaxation alone, once the defect has moved to a site nearby, which isn't counted here. Bare: In HSE06's charge +1, 0, −1 and −2 a neighbouring N has moved into the vacant site and left its own, which makes another defect. So a level between such a charge and another joins two different defects. With the passivant: In HSE06 these atoms have left their sites in the clean stack, by up to 1.6 Å: in charge +5, +4, +3 and +2, O216. The energies and levels of such a charge include that rearrangement. With the passivant: In HSE06's charge +5 the stack has rebonded well beyond the defect, and an atom over 5 Å away has moved by over 1 Å. Its energy and levels include that rearrangement. With the passivant: In HSE06's charge +5 and +4 two anions have bonded to each other as N₂: the added N and the nitride's own N11. In +5 that molecule is free (1.10 Å), and in +4 (1.17 Å) N11 keeps one of its three bonds to Ga. So those energies and levels include taking an N out of the nitride, and neither is nitrite.", "HSE06": 1.04, "HISS": 1.43, "TASK": 0.04, "r²SCAN": 0.31}]}, {"quantity": "the level +1/0 with the passivant, in eV over the valence edge of Al₀.₂₅Ga₀.₇₅N", "methods_and_checks": ["Plane-wave PAW DFT, with waves that fade out about a cutoff of 510 eV and end at 561, the one k-point (¼, ¼, ¼) and 0.01 eV of Gaussian smearing. The meta-GGA r²SCAN and the screened hybrid HSE06 each relaxed all the atoms, at a fixed lattice. The learned potential PET-MAD proposed the forms. Each defect is in its lowest held charge, and a group such as OH is whole unless a note says otherwise. A layer's band edges are calculated apart, in the same functional on a k-mesh, and lined up by the potential at its inner atoms. They are the bulk material's, and lack a thin layer's confinement, though a monolayer's are those of the lone sheet. A crystal's have r²SCAN's shift from spin–orbit coupling, which nothing else has, and a glass's lie in the tails of its bands. Against 10 measured activation energies of H₂'s reaction with dangling bonds and of the H's loss, with zero-point terms, HSE06 was 0.35 eV off on average (16% of their size). That missed our marks, but beat predicting no change between like cases. The others' mean misses were: HISS 0.36 eV (17%), r²SCAN 0.39 eV (18%). At the Si and Ge of a channel, its barriers counted from H₂ in the gas were on average 0.33 eV too low (21%), and its energies to free an H atom 0.48 eV too high (18%). Some of the measured barriers count from H₂ dissolved in the oxide, which could move that first error by 0.1 eV (6%) either way. Those are all in Si, SiGe, SiC or SiO₂, and no other material's, passivant's or step's energy was checked. r²SCAN's anharmonic X–H stretches were on average 2.6% from 12 measured ones, some of them on free surfaces. That failed our check, as it did no better between like cases than predicting no change. Against 10 measured levels of dangling bonds at Si and SiC under SiO₂, HSE06 was 0.58 eV off on average (28% of the gap). That failed our check, as it did no better between like cases than predicting no change. On Si its +1/0 levels were on average 0.31 eV too low (28%), and its 0/−1 levels 0.13 eV too high (12%). On SiC those of a C adatom over a second-layer C, which may not be the measured centre, were 2.01 eV too high (62%). On the hollow site, which was tried afterwards, its +1/0 level was 0.43 eV too low (13%), and its 0/−1 level 0.92 eV too high (28%). Against 46 measured levels of main-group defects in bulk crystals, placed in the middle of such stacks' channels, HSE06 gave a value for 43, and was 0.13 eV off on average (7% of the gap). That missed our marks, but beat predicting no change between like cases. Against 24 measured levels of transition metals placed likewise, HSE06 was 0.18 eV off on average (13% of the gap). That passed our check. Against 9 measured levels in insulators, which are less surely assigned, HSE06 gave a value for 7, and was 0.54 eV off on average (8% of the insulator's calculated gap), mostly too low. That missed our marks, but beat predicting no change between like cases. Against 36 measured valence offsets at insulators, HSE06 was 0.73 eV off on average (36% of their size), mostly too low. That missed our marks, but beat predicting no change between like cases. HSE06's isotropic hyperfine couplings were a median of 22% from 9 measured ones. That missed our marks, but beat predicting no change between like cases. For Al₂O₃ on Al₀.₂₅Ga₀.₇₅N(0001), the HSE06 barrier for holes from Al₀.₂₅Ga₀.₇₅N into amorphous Al₂O₃, at its (0001) face, is 0.77 eV (77%) under the median of 2 laboratories' measurements. For Al₂O₃ on Al₀.₂₅Ga₀.₇₅N(0001), the HSE06 barrier for electrons from Al₀.₂₅Ga₀.₇₅N into amorphous Al₂O₃, at its (0001) face, is 0.64 eV (30%) under one laboratory's measurement. On Al₂O₃ on Al₀.₂₅Ga₀.₇₅N(0001): The disorder of so small a cell leaves a built-in field of about 0.6 V/nm in the film, in HSE06, which shifts its levels with depth. The Al₂O₃ has partly ordered, following the crystal, with its O in five planes, so it is no true glass, though its band edges are taken as the glass's."], "members": [{"member": "2 H", "note": "In HSE06 these two charges are never the lowest together. In HSE06's charge +4 the passivant has left the vacancy's neighbours, and bonds only to N11 and O185. The stack's own N11 lies within 1.2 Å of the vacant site, so that charge's energies and levels aren't those of an open vacancy. In HSE06's charge +3 the passivant has left the vacancy's neighbours, and bonds only to N11 and O185. The stack's own N11 lies within 1.2 Å of the vacant site, so that charge's energies and levels aren't those of an open vacancy. In HSE06's charge +2 the passivant has left the vacancy's neighbours, and bonds only to N11 and O185. The stack's own N11 lies within 1.2 Å of the vacant site, so that charge's energies and levels aren't those of an open vacancy. Bare: In r²SCAN charge +2 lies 3.82 eV lower, by its relaxation alone, once the defect has moved to a site nearby, which isn't counted here. Bare: In HSE06's charge +1, 0, −1 and −2 a neighbouring N has moved into the vacant site and left its own, which makes another defect. So a level between such a charge and another joins two different defects. With the passivant: In r²SCAN charge +4 lies 2.54 eV lower, by its relaxation alone, once the defect has moved to a site nearby, which isn't counted here. With the passivant: In HSE06's charge +4, +3 and +2 a neighbouring N has moved into the vacant site and left its own, which makes another defect. So a level between such a charge and another joins two different defects. With the passivant: In charge +1 the atoms ended in different forms in HSE06 and r²SCAN, so part of their difference is one of structure.", "HSE06": 1.76, "HISS": 2.19, "TASK": 0.8, "r²SCAN": 0.86}, {"member": "H", "note": "In HSE06 these two charges are never the lowest together. In HSE06's charge +3 the passivant has left the vacancy's neighbours, and bonds only to O237. That charge's energies and levels are those of the open vacancy with the passivant beside it. In HSE06's charge +2 the passivant has left the vacancy's neighbours, and bonds only to O237. That charge's energies and levels are those of the open vacancy with the passivant beside it. In HSE06's charge +1 the passivant has left the vacancy's neighbours, and bonds only to N11. The stack's own N11 lies within 1.2 Å of the vacant site, so that charge's energies and levels aren't those of an open vacancy. In HSE06's charge 0 the passivant has left the vacancy's neighbours, and bonds only to N11. The stack's own N11 lies within 1.2 Å of the vacant site, so that charge's energies and levels aren't those of an open vacancy. Bare: In r²SCAN charge +2 lies 3.82 eV lower, by its relaxation alone, once the defect has moved to a site nearby, which isn't counted here. Bare: In HSE06's charge +1, 0, −1 and −2 a neighbouring N has moved into the vacant site and left its own, which makes another defect. So a level between such a charge and another joins two different defects. With the passivant: In HSE06 these atoms have left their sites in the clean stack, by up to 2.8 Å: in charge +1 and 0, N11; in charge −1, H286. The energies and levels of such a charge include that rearrangement."}, {"member": "N", "note": "In HSE06 these two charges are never the lowest together. In HSE06's charge +5 the passivant has left the vacancy's neighbours, and bonds only to N11. The vacancy has itself moved or spread, so that charge's energies and levels include a rearrangement, which the bare defect's may lack. In HSE06's charge +4, +3 and +2 the passivated vacancy has moved or spread, by the test that the bare one has. Such a charge's energies and levels include that rearrangement. Bare: In r²SCAN charge +2 lies 3.82 eV lower, by its relaxation alone, once the defect has moved to a site nearby, which isn't counted here. Bare: In HSE06's charge +1, 0, −1 and −2 a neighbouring N has moved into the vacant site and left its own, which makes another defect. So a level between such a charge and another joins two different defects. With the passivant: In HSE06 these atoms have left their sites in the clean stack, by up to 1.6 Å: in charge +5, +4, +3 and +2, O216. The energies and levels of such a charge include that rearrangement. With the passivant: In HSE06's charge +5 the stack has rebonded well beyond the defect, and an atom over 5 Å away has moved by over 1 Å. Its energy and levels include that rearrangement. With the passivant: In HSE06's charge +5 and +4 two anions have bonded to each other as N₂: the added N and the nitride's own N11. In +5 that molecule is free (1.10 Å), and in +4 (1.17 Å) N11 keeps one of its three bonds to Ga. So those energies and levels include taking an N out of the nitride, and neither is nitrite.", "HISS": 1.22, "TASK": 0.12, "r²SCAN": 0.17}]}, {"quantity": "the level 0/−1 with the passivant, in eV over the valence edge of Al₀.₂₅Ga₀.₇₅N", "methods_and_checks": ["Plane-wave PAW DFT, with waves that fade out about a cutoff of 510 eV and end at 561, the one k-point (¼, ¼, ¼) and 0.01 eV of Gaussian smearing. The meta-GGA r²SCAN and the screened hybrid HSE06 each relaxed all the atoms, at a fixed lattice. The learned potential PET-MAD proposed the forms. Each defect is in its lowest held charge, and a group such as OH is whole unless a note says otherwise. A layer's band edges are calculated apart, in the same functional on a k-mesh, and lined up by the potential at its inner atoms. They are the bulk material's, and lack a thin layer's confinement, though a monolayer's are those of the lone sheet. A crystal's have r²SCAN's shift from spin–orbit coupling, which nothing else has, and a glass's lie in the tails of its bands. Against 10 measured activation energies of H₂'s reaction with dangling bonds and of the H's loss, with zero-point terms, HSE06 was 0.35 eV off on average (16% of their size). That missed our marks, but beat predicting no change between like cases. The others' mean misses were: HISS 0.36 eV (17%), r²SCAN 0.39 eV (18%). At the Si and Ge of a channel, its barriers counted from H₂ in the gas were on average 0.33 eV too low (21%), and its energies to free an H atom 0.48 eV too high (18%). Some of the measured barriers count from H₂ dissolved in the oxide, which could move that first error by 0.1 eV (6%) either way. Those are all in Si, SiGe, SiC or SiO₂, and no other material's, passivant's or step's energy was checked. r²SCAN's anharmonic X–H stretches were on average 2.6% from 12 measured ones, some of them on free surfaces. That failed our check, as it did no better between like cases than predicting no change. Against 10 measured levels of dangling bonds at Si and SiC under SiO₂, HSE06 was 0.58 eV off on average (28% of the gap). That failed our check, as it did no better between like cases than predicting no change. On Si its +1/0 levels were on average 0.31 eV too low (28%), and its 0/−1 levels 0.13 eV too high (12%). On SiC those of a C adatom over a second-layer C, which may not be the measured centre, were 2.01 eV too high (62%). On the hollow site, which was tried afterwards, its +1/0 level was 0.43 eV too low (13%), and its 0/−1 level 0.92 eV too high (28%). Against 46 measured levels of main-group defects in bulk crystals, placed in the middle of such stacks' channels, HSE06 gave a value for 43, and was 0.13 eV off on average (7% of the gap). That missed our marks, but beat predicting no change between like cases. Against 24 measured levels of transition metals placed likewise, HSE06 was 0.18 eV off on average (13% of the gap). That passed our check. Against 9 measured levels in insulators, which are less surely assigned, HSE06 gave a value for 7, and was 0.54 eV off on average (8% of the insulator's calculated gap), mostly too low. That missed our marks, but beat predicting no change between like cases. Against 36 measured valence offsets at insulators, HSE06 was 0.73 eV off on average (36% of their size), mostly too low. That missed our marks, but beat predicting no change between like cases. HSE06's isotropic hyperfine couplings were a median of 22% from 9 measured ones. That missed our marks, but beat predicting no change between like cases. For Al₂O₃ on Al₀.₂₅Ga₀.₇₅N(0001), the HSE06 barrier for holes from Al₀.₂₅Ga₀.₇₅N into amorphous Al₂O₃, at its (0001) face, is 0.77 eV (77%) under the median of 2 laboratories' measurements. For Al₂O₃ on Al₀.₂₅Ga₀.₇₅N(0001), the HSE06 barrier for electrons from Al₀.₂₅Ga₀.₇₅N into amorphous Al₂O₃, at its (0001) face, is 0.64 eV (30%) under one laboratory's measurement. On Al₂O₃ on Al₀.₂₅Ga₀.₇₅N(0001): The disorder of so small a cell leaves a built-in field of about 0.6 V/nm in the film, in HSE06, which shifts its levels with depth. The Al₂O₃ has partly ordered, following the crystal, with its O in five planes, so it is no true glass, though its band edges are taken as the glass's."], "members": [{"member": "H", "note": "In HSE06 these two charges are never the lowest together. In HSE06's charge +3 the passivant has left the vacancy's neighbours, and bonds only to O237. That charge's energies and levels are those of the open vacancy with the passivant beside it. In HSE06's charge +2 the passivant has left the vacancy's neighbours, and bonds only to O237. That charge's energies and levels are those of the open vacancy with the passivant beside it. In HSE06's charge +1 the passivant has left the vacancy's neighbours, and bonds only to N11. The stack's own N11 lies within 1.2 Å of the vacant site, so that charge's energies and levels aren't those of an open vacancy. In HSE06's charge 0 the passivant has left the vacancy's neighbours, and bonds only to N11. The stack's own N11 lies within 1.2 Å of the vacant site, so that charge's energies and levels aren't those of an open vacancy. Bare: In r²SCAN charge +2 lies 3.82 eV lower, by its relaxation alone, once the defect has moved to a site nearby, which isn't counted here. Bare: In HSE06's charge +1, 0, −1 and −2 a neighbouring N has moved into the vacant site and left its own, which makes another defect. So a level between such a charge and another joins two different defects. With the passivant: In HSE06 these atoms have left their sites in the clean stack, by up to 2.8 Å: in charge +1 and 0, N11; in charge −1, H286. The energies and levels of such a charge include that rearrangement."}, {"member": "N", "note": "In HSE06's charge +5 the passivant has left the vacancy's neighbours, and bonds only to N11. The vacancy has itself moved or spread, so that charge's energies and levels include a rearrangement, which the bare defect's may lack. In HSE06's charge +4, +3 and +2 the passivated vacancy has moved or spread, by the test that the bare one has. Such a charge's energies and levels include that rearrangement. Bare: In r²SCAN charge +2 lies 3.82 eV lower, by its relaxation alone, once the defect has moved to a site nearby, which isn't counted here. Bare: In HSE06's charge +1, 0, −1 and −2 a neighbouring N has moved into the vacant site and left its own, which makes another defect. So a level between such a charge and another joins two different defects. With the passivant: In HSE06 these atoms have left their sites in the clean stack, by up to 1.6 Å: in charge +5, +4, +3 and +2, O216. The energies and levels of such a charge include that rearrangement. With the passivant: In HSE06's charge +5 the stack has rebonded well beyond the defect, and an atom over 5 Å away has moved by over 1 Å. Its energy and levels include that rearrangement. With the passivant: In HSE06's charge +5 and +4 two anions have bonded to each other as N₂: the added N and the nitride's own N11. In +5 that molecule is free (1.10 Å), and in +4 (1.17 Å) N11 keeps one of its three bonds to Ga. So those energies and levels include taking an N out of the nitride, and neither is nitrite.", "HSE06": 2.15, "HISS": 2.6, "TASK": 1.59, "r²SCAN": 1.64}]}]}